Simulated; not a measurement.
{"formula": "SrScAg2", "space_group": "P4/mmm", "property": "relaxed structure and formation energy", "method": {"name": "r²SCAN", "program": "dft", "known_error": "On alloys and other crystals with few anions or none in our tests, it missed measured formation enthalpies by 0.05 eV per atom and volumes by 1.5% on average. Its competing phases and elements may have used any of our builds. Put on one zero, their energies agreed within 0.13 meV per atom in nine of ten, but about one magnetic run in fifty ended in another state."}, "notes": ["A learned potential took the relaxation's first steps, and DFT finished it. No distortion of lower symmetry was looked for, except any that an order of spins or orbitals brings, so the crystal may be unstable against one.", "The hull is built from a list of measured and predicted phases of these elements, in the same method. Most of those were relaxed by a learned potential and then loosely by DFT, which in a few left the potential's cell as it was.", "In our tests the cohesive energies of 22 transition metals missed by 0.4 eV per atom on average, and a compound carries its elements' errors in proportion.", "The states at the Fermi level are averaged over about 0.1 eV.", "The formation energy is relative to fcc Sr (ferromagnetic in r²SCAN, unlike the real metal; the moments lower that metal by about 8 meV per Sr atom), hcp Sc (ferromagnetic in r²SCAN, unlike the real metal; the moments lower that metal by about 40 meV per Sc atom) and fcc Ag.", "Our list of phases has no other structure of this formula, so none was compared."], "values": {"formation_energy_eV_per_atom": -0.207, "energy_above_hull_meV_per_atom": 70, "cohesive_energy_eV_per_atom": 3.1, "band_gap_eV": 0.0, "states_at_fermi_level_per_eV_per_atom": 0.9, "unenhanced_sommerfeld_coefficient_mJ_per_K2_per_mol_of_atoms": 2.12, "density_g_per_cm3": 5.97, "volume_Å3_per_atom": 24.2, "magnetic_order": "none", "dimensions_of_bonding": 3, "is_polar": false, "nearest_neighbours_Å": {"Sc–Ag": 2.94, "Sr–Ag": 3.41}, "neighbours": {"Sr": "8 Ag at 3.41 Å, 4 Sr at 3.60 Å and 2 Sc at 3.74 Å", "Sc": "8 Ag at 2.94 Å, 4 Sc at 3.60 Å and 2 Sr at 3.74 Å", "Ag": "4 Sc at 2.94 Å, 5 Ag (1 at 2.95 and 4 at 3.60 Å) and 4 Sr at 3.41 Å"}, "lowest_mixture_of_other_formulas": [{"formula": "ScAg", "space_group": "Pm-3m", "share_of_atoms": 0.5, "formation_energy_eV_per_atom": -0.266, "structure_is_from": "the Materials Project"}, {"formula": "SrAg", "space_group": "Pnma", "share_of_atoms": 0.5, "formation_energy_eV_per_atom": -0.289, "structure_is_from": "the Materials Project"}], "energy_above_that_mixture_meV_per_atom": 70}, "structure": {"cell": {"a": 3.599, "c": 7.473}, "sites": [["Sr", "1a", 0, 0, 0], ["Sc", "1b", 0, 0, 0.5], ["Ag", "2h", 0.5, 0.5, 0.3027]], "relaxed_in": "r²SCAN", "before_relaxation": {"source": "a calculated one from the Alexandria database", "space_group": "P4/mmm", "cell": {"a": 3.633, "c": 7.494}, "sites": [["Sr", "1a", 0, 0, 0], ["Sc", "1b", 0, 0, 0.5], ["Ag", "2h", 0.5, 0.5, 0.301]]}}, "notes_on_the_results": {"notes": ["No lower state came from starting with parallel or opposed spins. The first, coarse run had moments, which died in the relaxation."]}, "run_times": {"relaxation_and_ground_state": ["The learned potential PET-MAD, first guess at the structure, which DFT may not use (4 atoms): 11 s on 4 vCPUs (Intel Xeon).", "r²SCAN single point, 15 runs: from 5 s (4 atoms, 384 k-points, light settings) to 16 s (8 atoms, 192 k-points, spin-polarised, light settings) on 4 vCPUs (AMD EPYC), summing to 2.9 min.", "r²SCAN relaxation, 2 runs (4 atoms, 384 k-points, spin-polarised, 4 steps): 15 to 18 s each on 4 vCPUs (AMD EPYC).", "r²SCAN relaxation (4 atoms, 2,028 k-points, 5 steps): 15 s on 16 vCPUs (AMD EPYC).", "r²SCAN single point with band energies (4 atoms, 486 k-points, bands at 205 k-points): 9 s on 4 vCPUs (AMD EPYC).", "Together these used 19 vCPU-minutes."]}}